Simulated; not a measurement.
{"material": "amorphous SiO₂/largely crystalline HfO₂ with an oxide layer of 75% V and 25% W", "family": "dipole layers between amorphous silica and largely crystalline hafnia", "design": {"dopant": "W", "codopant": "V", "share": 75}, "added_cations_1e14_per_cm2": {"V": 5.44, "W": 1.81}, "method": "Learned potentials made this structure. NEP89 quenched the two films, and PET-MAD relaxed them, and then, with every mass set to 25 u, melted the middle of the stack at 5000 K, held it at 3200 K for 4.5 ps, cooled it to 1400 K in 9 ps and then to 100 K, and relaxed it. r²SCAN at 500 eV (PAW, Γ point, dipole correction) then relaxed it for up to 12 steps, towards 0.12 eV/Å. Atoms tagged 0 stayed where the potentials put them, and those tagged 2 moved as one body. The undoped stacks' and crystalline oxides' values were calculated beforehand in the DFT code, with the same PAW files. A threshold shift is the vacuum step of a blank, which is the same stack with a layer of HfO₂, less this stack's.", "check_against_measurements": "This method missed its check: for six elements, differences between mean shifts were 0.32 V off, where 0.25 was allowed and predicting no change gives 0.44. That supports a large change's direction, and not its size. The other quantities are unchecked. No measured shift was compared for V. No measured shift was compared for W.", "limits": "There is no silicon channel, gate metal or fixed charge, and the layer was put at the interface by hand. The potentials have no explicit long-range electrostatics. PET-MAD's energies favour large dipoles more than r²SCAN's do, so it probably exaggerates differences between layers. The slab's free faces can set its gap. The melt's height is fixed by an assumed volume for each oxide, which the added thickness mostly repeats.", "note": "This is one small glass. Its step scatters from glass to glass by 0.6 to 1.2 V, depending on the layer, so only the mean of many is a prediction. A state's shares are as the DFT code divides it among the atoms, and another division would give other shares.", "zero_of_the_shifts": "The blank only adds HfO₂ to HfO₂, which should shift nothing, yet its vacuum step lies 0.26 ± 0.05 V from that of the stack with no layer, for an unknown cause. So the zero of these shifts is unsure by about that much, and those from the blank were mostly more negative than the measured ones. This layer's mean shift is negative from the blank and positive from the stack with no layer, so the calculation doesn't show which way it moves a threshold.", "threshold_shift_of_all_cells_V": {"mean": -0.19, "standard_error": 0.072, "cells": 119, "mean_from_the_stack_with_no_layer": 0.081}, "r2SCAN": {"vacuum_step_hafnia_less_silica_eV": -1.206, "slab_gap_eV": 2.067, "highest_filled_state_shares": {"O": 0.96, "Si": 0.0, "Hf": 0.04, "V": 0.0, "W": 0.0}, "lowest_empty_state_shares": {"O": 0.23, "Si": 0.0, "Hf": 0.03, "V": 0.72, "W": 0.02}, "threshold_shift_V": -0.648, "largest_force_left_eV_per_angstrom": 0.141, "dopants": {"V": {"effective_coordination_number": 3.8, "oxygen_bond_angstrom": 1.745, "share_of_its_oxygens_on_Si": 0.04, "share_of_its_oxygens_on_Hf": 0.56}, "W": {"effective_coordination_number": 4.23, "oxygen_bond_angstrom": 1.81, "share_of_its_oxygens_on_Si": 0.0, "share_of_its_oxygens_on_Hf": 0.44}}, "Si_O_Si_bridges": 46, "oxygens_on_one_Si": 4, "O_O_bonds": 0}, "structure_from_the_learned_potentials": {"cell_angstrom": [10.5, 10.5, 30.0], "elements": "O O O O O O O O O O Si O O Si O Si O Si Si Si O O Si O Si Si O O O O O O O O O Si Si Si Si O O O O Si Si Si Si O O O O O O Si O Si Si Si O Si Si O O O Si O O O O O O O Hf O O Hf O O O Hf Hf O Hf O Hf Hf Hf Hf O Hf O O Hf O O O Hf Hf Hf O O O O O O O O O O O O Hf Hf O Hf Hf O O O Hf O O Hf O O O O O Hf O O O O O O Hf O O Hf O O O O Hf O O O V V O O V O O O O O O W V O O O O O O V O O O O W V", "tags": "00000010100110011001011100111000000101111111001101010010101110101011111111121122221111221121212211222221111222121122121111112121212212212211222211111111111111111111111111111", "positions_angstrom": [[5.554, 1.892, 6.135], [6.562, 4.452, 5.626], [10.26, 9.547, 7.572], [0.335, 1.472, 8.691], [4.855, 10.169, 7.499], [3.696, 0.195, 5.158], [8.094, 6.625, 11.823], [0.95, 10.071, 5.245], [1.333, 9.141, 12.849], [6.982, 8.707, 7.6], [5.445, 3.518, 6.429], [3.193, 7.491, 13.44], [4.71, 0.897, 11.365], [2.313, 3.588, 6.062], [0.058, 5.784, 7.838], [3.594, 6.952, 9.432], [2.561, 5.345, 12.068], [0.138, 5.9, 6.223], [1.889, 1.726, 8.294], [4.344, 7.653, 12.279], [4.656, 7.613, 8.404], [2.066, 7.014, 8.888], [2.057, 8.479, 14.131], [7.896, 3.662, 9.529], [2.177, 0.62, 5.618], [10.296, 10.442, 8.9], [6.943, 4.247, 11.947], [2.036, 0.87, 11.798], [8.4, 2.051, 11.509], [8.821, 9.131, 5.541], [3.919, 3.954, 5.971], [5.776, 3.847, 8.019], [0.394, 7.495, 5.873], [2.238, 0.575, 7.227], [6.264, 9.827, 5.359], [5.679, 10.094, 11.368], [7.304, 8.705, 5.986], [3.276, 1.545, 10.994], [0.817, 6.013, 9.229], [1.163, 7.355, 14.955], [8.849, 0.105, 9.653], [3.867, 5.378, 9.773], [3.626, 7.76, 10.836], [2.808, 4.557, 10.699], [7.601, 5.665, 6.069], [6.919, 4.729, 8.823], [8.584, 0.488, 11.228], [5.08, 9.073, 12.473], [7.612, 5.646, 7.691], [1.414, 4.615, 9.853], [9.173, 5.46, 5.622], [9.889, 0.085, 12.096], [2.057, 3.175, 7.61], [10.387, 9.056, 6.029], [0.785, 9.783, 10.086], [5.102, 0.3, 6.015], [6.699, 5.817, 11.568], [5.566, 8.991, 8.365], [9.505, 4.414, 11.465], [0.907, 10.195, 11.681], [8.186, 3.56, 11.129], [7.103, 7.134, 5.532], [5.44, 6.463, 12.341], [1.957, 2.213, 5.196], [9.613, 6.03, 11.666], [1.336, 4.87, 5.712], [5.746, 9.469, 9.879], [6.439, 5.793, 9.954], [3.351, 3.136, 11.207], [10.293, 6.649, 10.312], [2.968, 1.415, 9.425], [7.214, 10.345, 11.771], [1.714, 5.562, 13.761], [3.001, 9.567, 19.206], [6.512, 7.044, 19.19], [1.286, 7.292, 23.309], [5.675, 1.708, 19.08], [3.112, 1.849, 19.399], [8.286, 5.926, 24.785], [10.036, 4.627, 24.414], [4.788, 2.043, 23.312], [4.788, 5.924, 24.781], [10.069, 5.609, 20.65], [8.273, 1.706, 21.158], [3.001, 0.417, 20.749], [4.785, 8.358, 19.489], [6.534, 9.876, 24.411], [6.539, 4.63, 24.412], [9.985, 4.143, 19.042], [6.577, 0.551, 20.619], [6.534, 8.403, 23.019], [6.62, 8.292, 16.028], [1.285, 2.041, 23.313], [1.295, 4.519, 20.81], [1.285, 8.732, 24.834], [8.284, 0.674, 24.789], [0.384, 6.879, 16.919], [9.945, 0.482, 20.674], [10.034, 9.878, 24.412], [3.037, 3.153, 23.028], [10.036, 3.153, 23.026], [8.283, 8.733, 24.831], [4.789, 3.483, 24.838], [4.857, 9.828, 20.884], [1.196, 9.809, 20.961], [4.766, 4.461, 21.144], [10.057, 5.103, 16.167], [4.782, 0.674, 24.784], [10.036, 8.403, 23.022], [3.036, 8.404, 23.022], [6.227, 4.072, 19.317], [8.285, 7.291, 23.307], [3.076, 5.619, 20.73], [1.257, 7.023, 21.196], [4.785, 7.292, 23.307], [3.037, 4.627, 24.414], [1.208, 1.83, 21.146], [1.287, 5.922, 24.782], [8.213, 9.742, 20.79], [6.42, 5.618, 20.719], [1.065, 3.668, 14.397], [7.474, 5.938, 14.986], [8.288, 8.266, 19.37], [7.758, 4.91, 17.497], [8.287, 3.484, 24.839], [9.931, 9.553, 18.97], [10.033, 5.874, 22.826], [4.802, 1.881, 21.247], [8.286, 2.041, 23.314], [3.092, 7.091, 19.346], [1.285, 3.481, 24.842], [3.028, 0.625, 22.828], [8.226, 4.608, 20.636], [3.036, 5.876, 22.828], [10.032, 0.625, 22.829], [1.364, 8.34, 19.596], [4.786, 8.732, 24.835], [6.533, 0.626, 22.828], [1.406, 3.021, 19.405], [2.758, 9.426, 15.206], [1.283, 0.673, 24.786], [6.538, 5.876, 22.824], [6.539, 3.154, 23.025], [3.034, 9.879, 24.412], [8.131, 10.364, 17.075], [4.031, 3.711, 16.816], [8.438, 7.082, 21.035], [6.35, 9.756, 16.91], [3.686, 5.231, 16.557], [5.296, 6.104, 16.846], [0.029, 6.245, 12.944], [8.146, 3.862, 18.846], [9.586, 2.17, 16.199], [8.676, 7.379, 17.264], [1.433, 3.098, 17.261], [2.014, 5.759, 17.128], [4.83, 7.039, 21.171], [2.84, 0.641, 17.111], [7.111, 6.461, 16.549], [4.732, 2.987, 19.755], [1.506, 8.473, 17.476], [6.572, 9.564, 18.918], [10.366, 6.914, 19.038], [0.015, 1.443, 18.896], [3.272, 4.168, 19.27], [3.391, 5.298, 14.894], [2.946, 9.591, 16.993], [4.594, 8.98, 17.409], [0.166, 10.349, 16.428], [5.774, 0.376, 15.972], [8.088, 2.327, 18.421], [0.269, 3.467, 16.011], [9.676, 0.497, 17.464]]}, "structure_after_r2SCAN": {"cell_angstrom": [10.5, 10.5, 30.0], "elements": "O O O O O O O O O O Si O O Si O Si O Si Si Si O O Si O Si Si O O O O O O O O O Si Si Si Si O O O O Si Si Si Si O O O O O O Si O Si Si Si O Si Si O O O Si O O O O O O O Hf O O Hf O O O Hf Hf O Hf O Hf Hf Hf Hf O Hf O O Hf O O O Hf Hf Hf O O O O O O O O O O O O Hf Hf O Hf Hf O O O Hf O O Hf O O O O O Hf O O O O O O Hf O O Hf O O O O Hf O O O V V O O V O O O O O O W V O O O O O O V O O O O W V", "tags": "00000010100110011001011100111000000101111111001101010010101110101011111111121122221111221121212211222221111222121122121111112121212212212211222211111111111111111111111111111", "positions_angstrom": [[5.554, 1.892, 6.135], [6.562, 4.452, 5.626], [10.26, 9.547, 7.572], [0.335, 1.472, 8.691], [4.855, 10.169, 7.499], [3.696, 0.195, 5.158], [8.106, 6.682, 11.807], [0.95, 10.071, 5.245], [1.502, 9.22, 12.718], [6.982, 8.707, 7.6], [5.445, 3.518, 6.429], [3.315, 7.629, 13.488], [4.678, 0.925, 11.348], [2.313, 3.588, 6.062], [0.058, 5.784, 7.838], [3.592, 6.986, 9.446], [2.608, 5.437, 12.116], [0.138, 5.9, 6.223], [1.889, 1.726, 8.294], [4.421, 7.71, 12.266], [4.656, 7.613, 8.404], [2.067, 7.054, 8.897], [2.217, 8.738, 14.073], [7.928, 3.696, 9.544], [2.177, 0.62, 5.618], [10.296, 10.442, 8.9], [7.012, 4.28, 11.962], [1.976, 1.009, 11.748], [8.571, 2.112, 11.494], [8.821, 9.131, 5.541], [3.919, 3.954, 5.971], [5.776, 3.847, 8.019], [0.394, 7.495, 5.873], [2.238, 0.575, 7.227], [6.264, 9.827, 5.359], [5.697, 10.164, 11.338], [7.304, 8.705, 5.986], [3.268, 1.621, 10.981], [0.819, 6.049, 9.226], [1.278, 7.703, 14.916], [8.857, 0.111, 9.657], [3.869, 5.422, 9.8], [3.655, 7.801, 10.85], [2.811, 4.627, 10.745], [7.601, 5.665, 6.069], [6.919, 4.729, 8.823], [8.62, 0.538, 11.221], [5.164, 9.122, 12.453], [7.612, 5.646, 7.691], [1.417, 4.675, 9.9], [9.173, 5.46, 5.622], [9.902, 0.045, 12.085], [2.057, 3.175, 7.61], [10.387, 9.056, 6.029], [0.816, 9.803, 10.055], [5.102, 0.3, 6.015], [6.733, 5.84, 11.561], [5.566, 8.991, 8.365], [9.555, 4.504, 11.494], [0.932, 10.264, 11.625], [8.265, 3.614, 11.135], [7.103, 7.134, 5.532], [5.475, 6.491, 12.335], [1.957, 2.213, 5.196], [9.64, 6.124, 11.661], [1.336, 4.87, 5.712], [5.77, 9.494, 9.871], [6.441, 5.792, 9.957], [3.362, 3.203, 11.226], [10.291, 6.717, 10.285], [2.991, 1.465, 9.412], [7.209, 10.497, 11.754], [1.763, 5.847, 13.771], [2.927, 10.456, 19.132], [6.392, 7.919, 19.105], [1.217, 8.297, 23.27], [5.516, 2.586, 18.99], [2.984, 2.704, 19.318], [8.217, 6.932, 24.746], [9.967, 5.632, 24.375], [4.72, 3.048, 23.274], [4.72, 6.929, 24.743], [9.996, 6.529, 20.624], [8.217, 2.673, 21.159], [2.926, 1.327, 20.704], [4.678, 9.289, 19.497], [6.465, 10.881, 24.372], [6.47, 5.636, 24.373], [9.888, 4.916, 19.08], [6.492, 1.569, 20.561], [6.466, 9.408, 22.981], [6.635, 9.037, 16.048], [1.216, 3.046, 23.275], [1.181, 5.438, 20.865], [1.216, 9.737, 24.796], [8.215, 1.679, 24.75], [0.57, 7.452, 16.946], [9.87, 1.351, 20.698], [9.965, 10.883, 24.374], [2.968, 4.158, 22.989], [9.968, 4.158, 22.987], [8.214, 9.738, 24.793], [4.721, 4.488, 24.8], [4.773, 10.817, 20.856], [1.149, 10.731, 20.929], [4.664, 5.455, 21.072], [10.151, 5.741, 16.158], [4.714, 1.679, 24.745], [9.967, 9.408, 22.983], [2.967, 9.409, 22.983], [6.182, 4.935, 19.354], [8.217, 8.296, 23.268], [2.952, 6.55, 20.727], [1.177, 7.995, 21.171], [4.716, 8.297, 23.269], [2.968, 5.632, 24.376], [1.121, 2.762, 21.129], [1.218, 6.928, 24.744], [8.105, 10.744, 20.656], [6.327, 6.554, 20.684], [0.965, 4.028, 14.424], [7.659, 6.748, 15.0], [8.112, 9.231, 19.249], [7.718, 5.619, 17.466], [8.218, 4.489, 24.8], [9.954, 10.27, 18.993], [9.964, 6.88, 22.788], [4.74, 2.898, 21.178], [8.217, 3.046, 23.275], [3.04, 7.98, 19.326], [1.217, 4.486, 24.803], [2.96, 1.63, 22.789], [8.145, 5.573, 20.617], [2.967, 6.881, 22.789], [9.963, 1.63, 22.79], [1.298, 9.238, 19.53], [4.717, 9.737, 24.796], [6.464, 1.631, 22.789], [1.298, 3.912, 19.445], [2.861, 9.827, 15.047], [1.214, 1.678, 24.748], [6.469, 6.88, 22.786], [6.47, 4.159, 22.986], [2.966, 10.884, 24.374], [8.111, 10.955, 17.238], [4.309, 4.375, 17.307], [8.428, 8.088, 20.896], [6.308, 10.511, 16.899], [3.811, 5.742, 16.614], [5.307, 6.785, 16.643], [0.065, 6.421, 12.924], [8.06, 4.653, 18.892], [9.407, 2.833, 16.352], [8.642, 8.102, 17.376], [1.392, 3.813, 17.269], [2.232, 6.435, 17.177], [4.783, 8.03, 21.154], [2.814, 1.314, 16.787], [7.158, 7.216, 16.542], [4.622, 3.917, 19.617], [1.508, 9.207, 17.351], [6.386, 10.474, 18.898], [10.607, 7.55, 18.936], [-0.067, 2.214, 18.891], [3.078, 5.047, 19.338], [3.361, 5.375, 15.026], [2.939, 10.256, 16.809], [4.562, 9.735, 17.34], [0.153, 11.122, 16.457], [5.86, 1.154, 15.925], [7.927, 3.084, 18.568], [0.176, 4.036, 16.039], [9.656, 1.203, 17.522]]}, "run_times": ["melt and quench of 2 cells with the learned potential PET-MAD, 64 runs (173 atoms): 3,516 to 6,441 s each on 4 vCPUs (AMD EPYC).", "r²SCAN relaxation, 128 runs (173 atoms): 107 to 1,546 s each on 16 vCPUs (AMD EPYC, Intel Xeon).", "HSE06 single point, 4 runs (173 atoms): 647 to 3,188 s each on 16 vCPUs (AMD EPYC, Intel Xeon)."]}